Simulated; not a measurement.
{"formula": "Tl3BiNp2O9", "space_group": "P-3m1", "property": "relaxed structure and formation energy", "method": {"name": "r²SCAN", "program": "dft", "known_error": "On compounds of Pa to Cm in our tests, with or without rVV10, it missed over 50 measured formation enthalpies by 0.07 to 0.08 eV per atom and 147 volumes by 2.2% on average."}, "notes": ["A learned potential took the relaxation's first steps, and DFT finished it. No distortion of lower symmetry was looked for, except any that an order of spins or orbitals brings, so the crystal may be unstable against one.", "The values with spin–orbit coupling rest on a further run, with no atom moved and the spins started along c. All the others leave it out. With Pa to Cm we haven't tested the coupling's effect on the formation energy against measurement, and it can differ much between functionals and between programs.", "The hull is built from a list of measured and predicted phases of these elements, in the same method. Most of those were relaxed by a learned potential and then loosely by DFT, which in a few left the potential's cell as it was.", "In our tests the cohesive energies of Th to Cm missed by up to 1 eV per atom.", "Without spin–orbit coupling, which lowers free atoms of Tl, Pb, Bi and Po, the cohesive energy is too high.", "A label such as Tl1 counts that element's sites, in the structure's order.", "Our list of phases has no other structure of this formula, so none was compared.", "A partly filled 5f shell has several states in r²SCAN, and a calculation can end in one that is up to 0.1 eV per atom above the lowest, with another gap and another ranking of the magnetic orders.", "The moments on neptunium are the spins alone, without the orbital moment, which opposes the spin and is usually as large or larger. The real moments on neptunium, and their order, may be quite different, or they may vanish.", "Neptunium has no stable isotope, so this crystal is radioactive.", "With spin–orbit coupling a gap in r²SCAN is usually too narrow, so it needn't be nearer the real one than the gap without.", "r²SCAN can choose the wrong magnetic order, or give one to a crystal that really has none."], "values": {"formation_energy_eV_per_atom": -2.093, "energy_above_hull_meV_per_atom": 34, "cohesive_energy_eV_per_atom": 4.95, "band_gap_eV": 1.71, "gap_is_direct": false, "least_direct_gap_eV": 1.76, "density_g_per_cm3": 9.79, "volume_Å3_per_atom": 16.29, "magnetic_order": "antiferromagnetic", "kind_of_order_is_decided_in_this_method": true, "net_moment_μB_per_formula_unit": 0.0, "formation_energy_with_spin_orbit_eV_per_atom": -2.053, "band_gap_with_spin_orbit_eV": 1.17, "dimensions_of_bonding": 3, "is_polar": false, "nearest_neighbours_Å": {"Np–O": 2.02, "Bi–O": 2.34, "Tl–O": 3.04}, "neighbours": {"Tl1": "12 O (6 at 3.04 and 6 at 3.06 Å) [TlO₁₂ cuboctahedron]", "Tl2": "12 O (9 at 3.07 and 3 at 3.11 Å) [TlO₁₂ cuboctahedron]", "Bi": "6 O at 2.34 Å [BiO₆ octahedron]", "Np": "6 O (3 at 2.02 and 3 at 2.15 Å) [NpO₆ octahedron]", "O1": "2 Np at 2.15 Å (180° apart) and 4 Tl (2 at 3.06 and 2 at 3.11 Å)", "O2": "1 Np at 2.02 Å, 1 Bi at 2.34 Å and 4 Tl (1 at 3.04 and 3 at 3.07 Å)"}, "shortest_distances_of_other_pairs_Å": {"Tl–Bi": 3.74, "Tl–Np": 3.74}, "lowest_mixture_of_other_formulas": [{"formula": "Tl2NpO4", "space_group": "I4/mmm", "share_of_atoms": 0.7, "formation_energy_eV_per_atom": -2.129, "structure_is_by_analogy": true}, {"formula": "Bi2NpO6", "space_group": "Pca2_1", "share_of_atoms": 0.3, "formation_energy_eV_per_atom": -2.12, "structure_is_by_analogy": true}], "energy_above_that_mixture_meV_per_atom": 34}, "structure": {"cell": {"a": 6.125, "c": 7.522}, "sites": [["Tl", "1a", 0, 0, 0], ["Tl", "2d", "1/3", "2/3", 0.3395], ["Bi", "1b", 0, 0, 0.5], ["Np", "2d", "1/3", "2/3", 0.8384], ["O", "3e", 0.5, 0, 0], ["O", "6i", 0.1781, 0.8219, 0.6839]], "relaxed_in": "r²SCAN", "before_relaxation": {"source": "a calculated one from the Alexandria database", "space_group": "P-3m1", "cell": {"a": 6.184, "c": 7.596}, "sites": [["Tl", "1a", 0, 0, 0], ["Tl", "2d", "1/3", "2/3", 0.3389], ["Bi", "1b", 0, 0, 0.5], ["Np", "2d", "1/3", "2/3", 0.8389], ["O", "3e", 0.5, 0, 0], ["O", "6i", 0.1784, 0.8216, 0.6848]]}}, "notes_on_the_results": {"notes": ["Through its 12 O, Tl1 shares faces with 6 Tl, 2 Bi and 6 Np, and corners with 12 Tl. Through its 12 O, Tl2 shares faces with 6 Tl, 3 Bi and 5 Np, and corners with 12 Tl. Through its 6 O, Bi shares faces with 8 Tl, and corners with 6 Np. Through its 6 O, Np shares faces with 8 Tl, and corners with 3 Bi and 3 Np (Np–O–Np 180°).", "The formation energy is relative to hcp Tl, rhombohedral Bi, α-Np and O₂ molecules.", "The band gap is indirect, from A to H. The least direct gap lies at A. r²SCAN puts the filled 5f levels of neptunium too high and the empty ones too low, so the real gap may be much wider than r²SCAN's, as it was by 1.5 to 2 eV in our tests of three dioxides."]}, "run_times": {"relaxation_and_ground_state": ["The learned potential PET-OMat, first guess at the structure, which DFT may not use (15 atoms): 11 s on 4 vCPUs (Intel Xeon).", "r²SCAN single point, 9 runs: from 12 s (15 atoms, 36 k-points, light settings) to 1.9 min (15 atoms, 144 k-points, spin-polarised) on 4 vCPUs (Intel Xeon), summing to 7.0 min.", "r²SCAN single point, 12 runs (spin-polarised): from 17 s (15 atoms, 36 k-points, light settings) to 77 s (30 atoms, 18 k-points, light settings) on 16 vCPUs (Intel Xeon), summing to 7.0 min.", "r²SCAN relaxation (15 atoms, 36 k-points, spin-polarised, 5 steps): 28 s on 16 vCPUs (Intel Xeon).", "r²SCAN single point with band energies, 2 runs (15 atoms, 144 k-points, spin-polarised): 30 s (bands at 8 k-points) and 61 s (bands at 39 k-points) on 16 vCPUs (Intel Xeon).", "r²SCAN single point with band energies (15 atoms, 36 k-points, bands at 8 k-points, spin-polarised): 61 s on 4 vCPUs (Intel Xeon).", "r²SCAN+SOC single point with band energies, 2 runs (15 atoms, 36 k-points): 63 s (bands at 8 k-points) and 4.4 min (with a search for the band edges over many further k-points) on 16 vCPUs (Intel Xeon).", "Together these used 4.4 vCPU-hours."]}}